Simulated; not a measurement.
{"material": "amorphous As₂₄Sb₇S₆₉", "nominal_atomic_percent": {"As": 24.0, "S": 69.0, "Sb": 7.0}, "how_its_cells_were_made": "A learned potential (a NEP) cooled 6 melts of about 100 atoms (starting temperature 1200 K) at 0.7 K/ps, under 0.3 GPa, and another, PET-MAD, annealed them. VASP, in r²SCAN+rVV10 without spin, then relaxed each glass's atoms and volume at 0 K. The melts were cooled under a load, which was chosen to bring six trial glasses near their measured densities. So fast a quench leaves more disorder than a real glass has, and the composition may really crystallise or unmix.", "cell": "Number 6 of 6. One cell's values scatter about the glass's.", "atoms_in_the_cell": {"As": 25, "S": 71, "Sb": 7}, "structure": {"method": "A learned potential's quench, last relaxed in r²SCAN+rVV10 by our DFT code.", "cubic_cell_side_angstrom": 13.97, "positions_angstrom": {"As": [[6.2, 6.42, 12.09], [1.07, 12.84, 12.89], [1.11, 2.59, 5.38], [13.32, 12.34, 1.96], [4.09, 11.97, 0.97], [13.14, 9.0, 5.34], [1.78, 5.3, 13.81], [10.32, 7.28, 11.39], [1.14, 3.84, 10.46], [6.69, 12.27, 1.2], [12.59, 0.83, 4.27], [12.29, 11.57, 7.55], [6.13, 3.37, 13.66], [1.34, 9.42, 2.92], [10.05, 4.77, 0.28], [2.52, 3.4, 2.26], [6.72, 4.83, 7.76], [7.64, 9.17, 12.53], [3.61, 13.38, 6.18], [4.03, 0.59, 12.66], [6.01, 13.77, 8.73], [6.17, 1.72, 3.44], [4.48, 3.71, 5.81], [12.25, 4.52, 8.66], [7.32, 6.76, 4.83]], "S": [[4.51, 8.81, 8.74], [12.08, 6.4, 12.54], [1.63, 8.84, 11.11], [6.14, 2.78, 7.05], [1.67, 7.59, 7.21], [0.55, 10.71, 4.64], [3.63, 0.23, 0.93], [0.76, 3.56, 0.81], [10.64, 8.8, 8.28], [11.81, 5.21, 1.79], [4.35, 1.11, 4.77], [7.79, 11.79, 10.37], [10.1, 12.18, 2.83], [5.08, 5.84, 6.62], [7.75, 10.11, 5.08], [0.86, 0.92, 3.8], [13.02, 12.77, 11.81], [6.13, 1.47, 10.28], [3.82, 0.22, 8.3], [7.47, 10.12, 1.37], [11.25, 11.74, 1.15], [5.23, 11.89, 6.41], [6.74, 12.67, 3.34], [0.82, 7.31, 0.61], [8.79, 3.58, 1.69], [8.27, 12.68, 12.14], [7.39, 7.27, 13.78], [0.07, 0.01, 0.59], [11.81, 8.02, 9.77], [1.87, 0.69, 11.81], [11.66, 6.41, 5.77], [7.6, 8.51, 6.3], [13.17, 5.45, 6.76], [8.44, 5.4, 6.25], [3.42, 5.31, 1.41], [11.69, 1.76, 2.4], [0.38, 10.54, 1.08], [10.39, 1.38, 13.01], [9.32, 0.9, 9.24], [4.02, 5.25, 9.96], [13.74, 2.84, 8.92], [9.19, 6.96, 3.46], [4.11, 9.2, 13.18], [11.09, 11.7, 4.56], [4.12, 8.71, 4.99], [9.93, 9.25, 12.41], [5.87, 9.13, 2.16], [6.75, 1.2, 13.95], [1.71, 4.41, 4.15], [12.96, 10.94, 10.93], [10.68, 3.24, 7.49], [5.76, 11.92, 10.07], [3.06, 10.13, 11.52], [7.67, 3.74, 12.0], [11.12, 3.23, 12.83], [0.51, 5.94, 10.07], [5.56, 3.91, 3.78], [10.97, 9.66, 4.75], [11.24, 0.35, 9.6], [7.04, 7.89, 10.64], [13.79, 7.78, 3.54], [8.23, 1.67, 4.45], [2.97, 3.81, 9.04], [13.87, 11.03, 9.09], [4.08, 2.86, 12.73], [3.42, 11.73, 3.06], [4.07, 7.26, 12.68], [11.98, 13.82, 7.72], [9.3, 3.04, 8.96], [10.42, 10.83, 8.55], [12.81, 2.81, 5.38]], "Sb": [[10.34, 4.93, 4.12], [12.37, 7.51, 0.8], [2.65, 7.3, 9.38], [9.31, 1.13, 2.2], [3.04, 9.68, 6.97], [8.06, 1.24, 11.86], [5.46, 10.62, 4.18]]}}, "density": {"method": "The volume that VASP's r²SCAN+rVV10 gave after the learned potential's quench.", "known_error": "It was about 4% under the measured density in 32 chalcogenide glasses and films.", "g_per_cm3": 3.05}, "thermal_conductivity": {"method": "Calculated by the harmonic theory of Allen and Feldman, in r²SCAN+rVV10 without spin, by our plane-wave PAW DFT code. That relaxed the cell's atoms again at its volume, to 0.003 eV/Å, and found its force constants by perturbation theory, at 300 eV and Γ. They were interpolated to 4×4×4 wavevectors, with the long-ranged forces of the Born charges. A mode's diffusivity sums its couplings to the others by the heat flux, and we gave that sum's delta function a Gaussian's standard deviation of 0.54 meV, which is four spacings of the lower half of the modes. The modes have Bose–Einstein statistics, and the structure is frozen at every temperature. Anharmonicity, the long free paths of sound waves, any electrons' heat and a film's interfaces are left out.", "known_error": "It usually reads low, and it failed its check on changes. For about 35 chalcogenide glasses and films at room temperature, it gave a median of about 0.75 of the measured value, and 0.6 to 1.15 for eight in ten. Most bulk selenides read about 0.7, as did Ge₂Sb₂Te₅, the best-measured film, while one laboratory's films and two Te-rich glasses mostly read high. It followed the changes among bulk Ge–Ga–Se glasses, but among like tellurides it did worse than assuming none. Other temperatures are unchecked, and many such glasses soften or crystallise below 600 K.", "at_300_k_w_per_m_k": 0.161, "along_x_y_and_z_at_300_k_w_per_m_k": [0.168, 0.165, 0.15], "by_temperature_w_per_m_k": {"100 K": 0.136, "150 K": 0.149, "200 K": 0.155, "250 K": 0.159, "300 K": 0.161, "400 K": 0.163, "500 K": 0.165, "600 K": 0.165}}, "run_times": ["r²SCAN+rVV10 relaxation, perturbation theory with a field and Allen–Feldman sums in our DFT code (103 atoms): 479 s on 16 vCPUs (AMD EPYC)."]}